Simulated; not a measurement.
{"formula": "Rb2CeI4Cl2", "space_group": "C2/m", "property": "refractive index and optical absorption", "method": {"name": "r²SCAN+rVV10 by independent particles, moved to HSE06's gap, without excitons, local fields, phonons or spin–orbit coupling", "program": "dft", "known_error": "In our tests on 54 crystals with direct gaps over 1.2 eV, it missed the refractive index measured below the gap by 3% on average, while Abbe numbers were about a quarter too high, and absorption near the edge was often only half the measured."}, "notes": ["The onsets share the error of HSE06's gap. In our three tests on gaps that end in an empty f level, HSE06 without spin–orbit coupling lay 0 to 1.1 eV above the measured optical gap.", "Coordinates of k are in the reciprocal axes of the conventional cell.", "The remaining notes are on the crystal's structure and ground state.", "With spin–orbit coupling a gap in r²SCAN+rVV10 is usually too narrow, so it needn't be nearer the real one than the gap without."], "caution": "Some of these results are doubtful; see the notes after them.", "values": {"refractive_index_at_long_wavelengths": 2.02, "electronic_permittivity": 4.1, "refractive_index_at_589_nm": 2.5, "refractive_index_at_589_nm_by_polarisation": {"at 47° from a": 2.08, "at 38° from c": 2.54, "along b": 2.82}, "birefringence_at_long_wavelengths": 0.199, "birefringence_at_589_nm": 0.733, "abbe_number": null, "onset_of_direct_absorption_at_1_per_μm_eV": 2.11, "onset_above_band_gap_eV": 0.27, "onset_of_direct_absorption_at_10_per_μm_eV": 2.35, "direct_absorption_at_589_nm_per_μm": 0.93, "efficiency_of_an_ideal_solar_cell_0.5_μm_thick_by_direct_absorption_percent": 17.7}, "structure": {"cell": {"a": 13.13, "b": 8.295, "c": 6.537, "beta": 98.95}, "sites": [["Rb", "4i", 0.3419, 0, 0.7076], ["Ce", "2a", 0, 0, 0], ["I", "8j", 0.106, 0.2599, 0.7859], ["Cl", "4i", 0.153, 0, 0.3025]], "relaxed_in": "r²SCAN+rVV10", "starting_structure": "a calculated one from the Alexandria database"}, "ground_state": {"method": "r²SCAN+rVV10", "program": "dft", "energy_above_hull_meV_per_atom": 59, "magnetic_order": "none"}, "notes_on_the_results": {"notes": ["Every transition is moved up by 0.98 eV, which makes the least direct gap 1.94 eV, as in HSE06. The band gap in HSE06 is 1.84 eV, and without phonons nothing is absorbed between the two.", "The transition across r²SCAN+rVV10's least direct gap, at a point near k = (0.05, 0, −0.36), is forbidden or nearly so: its Kane energy 2|p|²/m is under 0.01 eV. No transition at that point up to 3.0 eV higher has a mean Kane energy of 1 eV.", "Some polarisation reaches 1 per μm at 2.09 eV, and at 2.19 eV all of them do, a spread of 0.10 eV. The first polarisation lies along b and the last at 46° from a, 90° apart.", "Up to 9 eV, the mean ε₂, smoothed by 0.1 eV, has peaks of 2.5 at 2.7 eV, 2.0 at 3.9 eV, 3.3 at 5.6 eV and 5.8 at 8.4 eV.", "Light of 589 nm lies above the direct gap, so the index there is the real part of a complex one, which we haven't tested and which can change fast with the wavelength. The mean index rises by 0.0270 from 656 to 486 nm, for an Abbe number of 56.0, which doesn't count, since the crystal absorbs at or near those wavelengths.", "Sunlight (AM1.5G) offers 18.5 mA/cm² above the band gap of 1.84 eV, of which a film 500 nm thick on a mirror, with no reflection at its front, absorbs 12.6 by direct transitions. With only the radiative loss of a perfect absorber with that gap, a film's efficiency would be 17.7%. That is as uncertain as the absorption near the edge.", "The shift exceeds the gap that it corrects, so the strength of the absorption near the edge is uncertain. If p, d or f levels of I form a band edge, spin–orbit coupling mixes them, which can brighten a weak or forbidden transition, though not one that parity forbids, and can shrink the spread between polarisations. r²SCAN+rVV10 misplaces the f levels of Ce, so the transitions from or to them are unreliable.", "Spin–orbit coupling, which is left out, narrows the least direct gap by 0.20 eV, and may move the onsets by as much. The absorption at 589 nm could then be much stronger.", "The remaining notes are on the crystal's structure and ground state.", "At its size, the gap in r²SCAN+rVV10 is typically 20 to 40% too narrow, by our tests, and can be under half the real one."]}, "run_times": {"this_property": ["HSE06 single point with band energies (9 atoms, 50 k-points, bands at 6 k-points): 7.5 min on 16 vCPUs (Intel Xeon).", "r²SCAN+rVV10 single point with independent-particle optics (9 atoms, 105 k-points, 128 bands, k·p interpolation between the k-points): 2.1 min on 4 vCPUs (Intel Xeon).", "r²SCAN+rVV10 single point with independent-particle optics (9 atoms, 105 k-points, 1 k-point for the optics, 29 empty bands): 1.7 min on 4 vCPUs (Intel Xeon).", "Together these used 2.2 vCPU-hours."]}}